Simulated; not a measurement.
{"formula": "La2MgCoZn", "space_group": "P4/mmm", "property": "magnetic ground state among collinear orders", "method": {"name": "r²SCAN", "program": "dft", "known_error": "On metals of V to Ni other than oxides and halides in our tests, it told rightly whether a magnet has a net moment or is an antiferromagnet in 82 of 96, made strong magnets' net moments 14% too large on average, and gave moments to 13 of 22 that have no magnetic order. Its competing phases and elements may have used any of our builds. Put on one zero, their energies agreed within 0.13 meV per atom in nine of ten, but about one magnetic run in fifty ended in another state."}, "notes": ["r²SCAN puts the magnetic metals Cr, Fe and Co too low in energy beside many of their compounds, so one that has been made can seem unstable, most of all where that element is among its competing phases."], "values": {"magnetic_order": "none", "kind_of_order_is_decided_in_this_method": true, "net_moment_μB_per_formula_unit": 0.0}, "structure": {"cell": {"a": 5.212, "c": 4.828}, "sites": [["La", "2e", 0, 0.5, 0.5], ["Mg", "1a", 0, 0, 0], ["Co", "1d", 0.5, 0.5, 0.5], ["Zn", "1c", 0.5, 0.5, 0]], "relaxed_in": "r²SCAN", "starting_structure": "a calculated one from the Alexandria database"}, "ground_state": {"method": "r²SCAN", "program": "dft", "energy_above_hull_meV_per_atom": 146}, "notes_on_the_results": {"notes": ["No lower state came from starting with parallel or opposed spins. The first, coarse run had moments, which died in the relaxation."]}}